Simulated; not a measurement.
{"title": "A matched pair for the selective deposition of Ru: Ru(cymene)(chd), with no inhibitor, on W(110) and on SiO₂", "precursor": "Ru(cymene)(chd) [(1,3-cyclohexadiene)(p-cymene)ruthenium]", "co-reactant": "H₂ [hydrogen]", "series": ["Selective deposition: Ru(cymene)(chd) [(1,3-cyclohexadiene)(p-cymene)ruthenium], with no inhibitor, on two surfaces. The first is each member in turn, and the second is amorphous SiO₂ with 4.1 OH per nm²", "Selective deposition: each precursor, with no inhibitor, on two surfaces. The first is bare W(110), and the second is amorphous SiO₂ with 4.1 OH per nm²"], "method": "Plane-wave PAW DFT, on periodic slabs. Learned potentials quenched any glass and proposed the poses and paths, and r²SCAN+rVV10 refined the lowest, so it gives the structures, bond lengths and charges. The other functionals' energies are single points on those structures, with hybrids only where the slab has a gap. A lower pose or path may exist, and only a few sorts of first reaction were searched.", "known_errors": "Such calculations failed our test of whether they predict a measured selectivity. A kinetic rule, which we fixed beforehand, turned their energies into a call of growth on one surface, on the other, or with no selectivity. It was right for 22 of 50 published cases (44%), where always saying “no selectivity” is right for 25. Of the 25 selective cases it got 6 and had 3 backwards, and it called 9 of the other 25 selective. Where all the functionals agreed it was right for 19 of 38. On 24 further cases it got 11, as does that same guess. This tests the slabs, the energies and that rule together, and says nothing of any one energy's accuracy. The simpler comparisons of rates that are given here weren't tested themselves, and neither they nor the methods' agreement should be read as a forecast of whether or where a film grows. Each surface is one small, ideal patch, which is taken to stay as it is. A rate is that of the most reactive site that was found, however scarce, so a face with few such sites can seem as reactive as one with many. Steps, grain boundaries, dirt, later reactions, the precursor's decomposition in the gas and the growth of nuclei are left out, so a ratio of first steps' rates isn't a film's selectivity. This method's transition states missed our check against measurements: r²SCAN+rVV10 put 18 of 19, mostly of small molecules on silicon and metals, lower against the gas than experiments do, and was off by 0.38 eV on average (76% of their mean size, or 3.7 decades in a rate at 250 °C), and rev-vdW-DF2 by 0.30 eV (59%). A second check judged r²SCAN+rVV10's mean errors by pass marks that we fixed beforehand. Its measurements are mostly of small molecules, and its desorptions mostly of weakly bound ones, near 200 K. The 55 free-energy barriers to desorption from metals were 22% off, mostly too high, which passes, but is no better than guessing one value for all (rev-vdW-DF2 was 30% off, mostly too low, and misses). Without Au and Ag r²SCAN+rVV10's error is 32%, which would miss. The 31 on bare oxides and graphite were 18% off, which passes (rev-vdW-DF2 was 29% off, and misses). The 20 prefactors of desorption were 1.5 decades off, mostly too high, which only just passes, but is no better than guessing one value for all. The 16 free-energy barriers to a first reaction on metals were 26% off, mostly too low, which misses (rev-vdW-DF2 was 26% off, mostly too low, and misses). The 14 free-energy barriers to a layer's decomposition on metals were 51% off, mostly too high, which misses, and is no better than guessing one value for all (rev-vdW-DF2 was 50% off, and misses). The worst was four times too high, in a perfect layer that left its fragments no free site, and 3 more layers gave no value. The 10 chances that a precursor reacts at a collision were 4.2 decades off, too high in 8, which misses, and is no better than guessing one value for all (rev-vdW-DF2 was 4.0 decades off, too high in 8, and misses). About half of those references are our estimates from the dose that saturates a face, whereas the calculation is for its best site. The 12 chances that H₂ or CH₄ reacts at a collision with a metal were 1.6 decades off, too high in 12, which passes (rev-vdW-DF2 was 1.0 decades off, too high in 10, and passes). The 43 full layers' densities were 27% off, which misses. On metals the outcome was right for 42 of 43 molecules that react on heating, and 18 of 27 that leave whole, which misses. Another 5 of its slowest cases hadn't ended. No rate was checked for a precursor of Mo, Ru or Hf, on a native oxide, or for any precursor on a layer. The SiO₂ slab isn't in its lowest form. The values here count from the slab as it was prepared, unless they say otherwise.", "definitions": "Energies are electronic ones, in eV, with no zero-point term. A binding energy, a top and a reaction energy count from the surface and the molecule apart, and are negative where they lie lower. A reaction's top is its highest saddle, or what stands in for one, and its products may lie higher still. Its barrier is that top above the whole molecule's bound state, as it's given. No barrier was searched between that state and the gas or a path's start, so the desorption barrier is taken as the binding's size. A reaction's values are those of the site where its path was followed, and its product may lie lower at another. A table of the fastest reaction's rates takes each method's own fastest at each temperature. A star marks what is bound to the surface, and ·H a molecule or ligand that has taken up a hydrogen.", "rates": {"about": "Rates are by transition-state theory, from each named method's energies on r²SCAN+rVV10's structures, with a value for each temperature. The spread is the range of the methods' logarithms. rev-vdW-DF2 and optB88-vdW are close kin, so their agreement shows little. Gases are ideal, with their translation, rigid rotation, symmetry number and spin. Calculated vibrations are r²SCAN+rVV10's harmonic ones, of the whole molecule and of the surface's light atoms that it engages. A small imaginary one counts as real, and any under 50 cm⁻¹ is raised to that. Estimated vibrations come from a rule of ours, which turns a gas's rigid motions into soft vibrations and is fitted to calculated ones, so their prefactors are only typical ones. On 919 calculated states, most of them outside that fit, it misses the free energy's thermal part by 12% on average (about 13-fold in a rate at 280 °C), and by far more with bulky ligands, so it's shifted to match a like calculated state where there is one. Where H₂ meets a precursor's fragment, the estimate for a top or an added product is instead the median of the like calculated ones, which misses those by 7% on average. Every site is taken to cover 0.2 nm², to match the calculated one, to ignore its neighbours and to trap each molecule that strikes it while it's empty. Desorption follows from that by detailed balance. “At once” marks a constant over kT/h, about 10¹³ s⁻¹, where this theory fails and no spread is given. A reaction's rate is how fast an unreacted site is converted for good, if that were its only reaction. A product can fall back until its by-product leaves, or until a further step uses it up, which is assumed to take a second. Only the time that a site spends unreacted is counted, so a rate can exceed that step's. An H atom that splits off an arriving molecule on a metal is assumed not to return. The rate includes the wait for a molecule, so it can't exceed the collisions, and methods that all reach that limit may still differ on the barrier. Tunnelling, other conformers and a weakly bound molecule's free gliding are left out, so the spread isn't the whole error. These are single steps on an ideal face, and not rates of growth.", "celsius": [150, 250, 350], "pressures_Pa": {"precursor": 10, "co-reactant": 100}}, "surfaces": {"W(110)": {"is": "bare W(110)", "work_function_eV": {"r²SCAN+rVV10": 4.99}}, "SiO₂": {"is": "amorphous SiO₂ with 4.1 OH per nm²", "note": "This is one patch of 1.5 nm² of one glass, whose sites differ from each other and from other patches'. It has strained small rings, and hollows about 5 Å deep.", "slab's_band_edges_from_the_vacuum_eV": {"r²SCAN+rVV10": {"highest_filled": -8.15, "lowest_empty": -1.93}, "HSE06-D3(BJ)": {"highest_filled": -9.09, "lowest_empty": -1.75}}}}, "precursor_on_the_clean_surfaces": {"SiO₂": {"cell": "1.45 nm², 101 atoms before the gas, 1×1 k-points and 540 eV", "whole_molecule": {"held_by": "no bond or hydrogen bond, going by distances", "shortest_distances_Å": {"its Ru to the face's H": 2.72}, "its_most_stretched_bond": "Ru–C, by 3%", "bader_charge_of_the_bound_molecule_e": 0.1, "binding_energy_eV": {"r²SCAN+rVV10": -1.28, "rev-vdW-DF2": -1.12, "optB88-vdW": -1.56, "HSE06-D3(BJ)": -1.37, "ωB97M-V": -1.41, "spread": "0.44 eV (34%)"}, "vibrations": "calculated", "desorption": {"log10_prefactor_per_second_at_250_C": 19.0, "log10_rate_constant_per_second": {"r²SCAN+rVV10": [5.4, 8.0, 9.8], "rev-vdW-DF2": [7.2, 9.5, 11.0], "optB88-vdW": [2.0, 5.2, 7.4], "HSE06-D3(BJ)": [4.3, 7.1, 9.0], "ωB97M-V": [3.8, 6.8, 8.7], "spread": [5.2, 4.3, 3.6]}}}, "fastest_reaction_by_r²SCAN+rVV10_at_250_C": {"equation": "O–H* + Ru(cymene)(chd) → O–Ru(cymene)(chd·H)*", "doubts": ["Some of these results are doubtful; see the notes after them."], "sort": "addition of the face's O–H to its chd ligand and its Ru", "lengths_at_its_top_Å": {"O–H, parting": 2.16, "H–C, forming": 1.1, "Ru–O, forming": 3.05}, "bader_charge_of_the_gas's_atoms_at_its_end_e": 0.79, "reaction_energy_eV": {"r²SCAN+rVV10": -1.26, "rev-vdW-DF2": -1.03, "optB88-vdW": -1.51, "HSE06-D3(BJ)": -1.16, "ωB97M-V": -1.32, "spread": "0.48 eV (38%)"}, "vibrations": "calculated", "log10_prefactor_per_second_at_250_C": 12.0, "notes_on_the_results": {"doubts": ["By r²SCAN+rVV10 at 250 °C its product mostly falls back, so its rate rests on the assumed further step, and would be higher if that is quicker.", "Its saddle is very loose, or another motion's."]}}, "other_reactions": [{"equation": "O–H* + Ru(cymene)(chd) → O–Ru(chd)(cymene·H)*", "doubts": ["Some of these results are doubtful; see the notes after them."], "r²SCAN+rVV10": {"reaction_energy_eV": -0.98}, "notes_on_the_results": {"doubts": ["At 250 °C its product mostly falls back.", "A path with a saddle 0.20 eV lower was passed over, for its poorer product or its other stages.", "Its reaction energy is that of a lower form of the product, to which no way was calculated."]}}, {"equation": "Ru(cymene)(chd) → Ru(cymene)* + chd, with further changes of bonds", "doubts": ["Some of these results are doubtful; see the notes after them."], "notes_on_the_results": {"doubts": ["Its saddle is very loose, or another motion's.", "Bonds other than its own changed too, and the energies include that."]}}]}}, "co_reactant_on_the_clean_surface": {"W(110)": {"cell": "1.13 nm², 64 atoms before the gas, 3×3 k-points and 510 eV", "doubts": ["Some of these results are doubtful; see the notes after them."], "whole_molecule": {"held_by": "2 bonds between its H and the face's W", "shortest_distances_Å": {"its H to the face's W": 1.87}, "its_most_stretched_bond": "H–H, by 21%", "bader_charge_of_the_bound_molecule_e": -0.18, "binding_energy_eV": {"r²SCAN+rVV10": -0.57, "rev-vdW-DF2": -0.42, "optB88-vdW": -0.35, "spread": "0.22 eV (39%)"}, "vibrations": "calculated", "desorption": {"log10_prefactor_per_second_at_250_C": 14.7, "log10_rate_constant_per_second": {"r²SCAN+rVV10": [8.5, 9.7, 10.5], "rev-vdW-DF2": [10.3, 11.1, 11.7], "optB88-vdW": [11.1, 11.8, 12.3], "spread": [2.6, 2.1, 1.8]}}}, "fastest_reaction_by_r²SCAN+rVV10_at_250_C": {"equation": "H₂ → H* + H*", "sort": "scission of its H–H bond", "lengths_at_its_top_Å": {"H–H, parting": 1.04}, "bader_charge_of_the_gas's_atoms_at_its_end_e": -0.98, "barrier_eV": {"r²SCAN+rVV10": 0.03, "rev-vdW-DF2": 0.04, "optB88-vdW": 0.05, "spread": "0.02 eV"}, "top_eV": {"r²SCAN+rVV10": -0.55, "rev-vdW-DF2": -0.38, "optB88-vdW": -0.3, "spread": "0.25 eV (45%)"}, "reaction_energy_eV": {"r²SCAN+rVV10": -1.77, "rev-vdW-DF2": -1.44, "optB88-vdW": -1.34, "spread": "0.43 eV (24%)"}, "vibrations": "calculated"}, "log10_rate_of_the_fastest_reaction_per_site_per_second": {"r²SCAN+rVV10": [6.3, 6.2, 6.2], "rev-vdW-DF2": [6.3, 6.2, 6.1], "optB88-vdW": [6.2, 6.2, 6.1], "spread": [0.1, 0.0, 0.1]}, "notes_on_the_results": {"doubts": ["The bound molecule has a bond far longer than in the gas (H–H, by 21%), so it's only loosely called whole."]}}}, "comparison": {"about": "These are calculated steps on ideal slabs, and no forecast of whether or where a film grows, even where the methods agree. A rule that we built on such steps called 22 of 50 published cases of selective deposition rightly (44%), where always saying “no selectivity” gets 25. What follows comes from the same states as the rates above. The precursor's uptake is how often an empty site gains it for at least a second. Where the bound molecule stays that long, every collision is assumed to count, less any that a calculated saddle before that state turns back. Otherwise it's the collisions times the chance of its likeliest reaction that leaves its central atom there. It has a range where a product can fall back or carry that atom off, or where the whole molecule, if it ignored its neighbours, would fill most sites but leaves within a second, as the further step that uses that state up takes a second or no time. Where r²SCAN+rVV10 has a by-product leave within that second, its calculated exit is the further step, and gives no range.", "log10_of_the_precursor's_uptake_on_W(110)_over_that_on_SiO₂": {"r²SCAN+rVV10": ["1.3 to 7.1", "2.3 to 9.6", "3.1 to 9.4"], "rev-vdW-DF2": ["3.1 to 9.8", "3.9 to 11.0", "4.4 to 10.2"], "optB88-vdW": ["0.0 to 4.1", "0.0 to 6.6", "0.4 to 6.4"], "spread": [5.7, 4.4, 4.0]}, "at_250_C": "By r²SCAN+rVV10, on W(110) the precursor binds by 4.7 eV and stays, and is assumed to be taken up at every collision, which is an upper limit, as any barrier on its way in is left out. On W(110) its bound state already has a bond far longer than in the gas, and so is partly reacted. On SiO₂ the precursor is taken up by reacting (O–H* + Ru(cymene)(chd) → O–Ru(cymene)(chd·H)*), at about 10^-5 s⁻¹, or at about 10^2 s⁻¹ if that product, which can fall back, is used up at once. On SiO₂ that reaction may have an easier way than the one that is given, so the rate may be too low. Its calculated uptake is at least tenfold faster on W(110) by r²SCAN+rVV10 and rev-vdW-DF2, but left undecided between the two by optB88-vdW."}, "run_times": {"about": "Measured hours of all the calculations that this pair draws on, most of which other records share. A card is a GPU.", "programs": ["dft", "dft", "PET-MAD-S 1.6.0", "dft-python", "simple-dftd3 1.7"], "r²SCAN+rVV10": {"core_hours": 1138.78}, "rev-vdW-DF2": {"core_hours": 29.78}, "optB88-vdW": {"core_hours": 32.06}, "HSE06-D3(BJ)": {"core_hours": 36.95, "card_hours": 0.09}, "ωB97M-V": {"core_hours": 254.81, "card_hours": 0.21}, "searches, and other runs": {"core_hours": 374.26, "card_hours": 0.31}}}